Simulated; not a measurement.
{"formula": "HoScS3", "space_group": "Pnma", "property": "large polarons", "method": {"name": "r²SCAN, by Fröhlich's model and Feynman's solution of it, from the band masses, the Born charges and the vibrations at Γ", "program": "our DFT code", "known_error": "In our tests on six simple semiconductors and halides, the electrons' coupling lay within 20% of the value that follows from measurements in five (listed by Devreese, arXiv:cond-mat/0004497) and was half of it in CuCl (whose measured phonon we took from memory), and holes, edges of d or f bands and compounds of Pb, Bi or Po weren't tested; none of those tests used our PAW files with 4f in the core."}, "notes": ["With 4f held in the core, the band edges are those of the other electrons, and the real crystal may have a 4f level between them.", "Masses are in electron masses, at the polar phonons' energy from each band edge, and α is the Fröhlich coupling. The model leaves out short-range forces, which can trap a carrier whatever its α.", "Here k is in the reciprocal vectors of the cell that is given.", "The remaining notes are on the crystal's structure and ground state.", "Ho is calculated as trivalent, with its 4f electrons held in the core, so their moment and levels are left out. Its PAW file is pslibrary's, regenerated with an added f projector that was set by agreement with VASP.", "The gap in r²SCAN is usually too narrow, but the 4f levels that are left out, above all Pr's and Tb's, can really lie inside a wide gap, and make the real one narrower still."], "structure": {"cell": {"a": 6.975, "b": 9.511, "c": 6.353}, "sites": [["Ho", "4c", 0.1008, 0.25, 0.4585], ["Sc", "4a", 0, 0, 0], ["S", "4c", 0.4504, 0.25, 0.6467], ["S", "8d", 0.1843, 0.5722, 0.6761]], "relaxed_in": "r²SCAN", "starting_structure": "a calculated one from the Materials Project"}, "values": {"electron_frohlich_coupling": 1.78, "electron_polaron_binding_meV": 74, "electron_polaron_mass_m_e": 1.7, "hole_frohlich_coupling": 1.37, "hole_polaron_binding_meV": 57, "hole_polaron_mass_m_e": 0.79, "mean_longitudinal_polar_phonon_meV": 40}, "ground_state": {"method": "r²SCAN", "program": "our DFT code", "energy_above_hull_meV_per_atom": 9, "magnetic_order_without_4f_moments": "none"}, "notes_on_the_results": {"notes": ["ε∞ is 7.25 and ε₀ is 20.1, and 1/ε∞ − 1/ε₀, as a mean over directions, is 0.0882. The longitudinal polar modes that screen most lie between 24 and 50 meV.", "Electrons, at the zone-boundary point k = (0.5, 0, 0.5): the conductivity mass is 1.2, and α uses ⟨√m⟩² = 1.2, over 2 bands. Summed over the polar modes, α is 1.78, and with a mean phonon of 40 meV the length √(ħ/2mω) is 8.9 Å. The polaron is bound by 73.6 meV, and its mass is 1.7. With the band's anisotropy, the coupling is taken to add to the polaron's mass as α = 1.98 would in a round band. The bands' mixing, which is left out, would make the polaron heavier. By direction and band, the masses run from about 0.69 to 4.2 or more, so one mass stands for them only roughly. Another valley at Γ, 0.15 eV further from the gap, is left out.", "Holes, at Γ: the conductivity mass is 0.55, and α uses ⟨√m⟩² = 0.71. Summed over the polar modes, α is 1.37, and with a mean phonon of 41 meV the length √(ħ/2mω) is 11.5 Å. The polaron is bound by 56.7 meV, and its mass is 0.79. With the band's anisotropy, the coupling is taken to add to the polaron's mass as α = 1.89 would in a round band. By direction and band, the masses run from about 0.23 to 1.9 or more, so one mass stands for them only roughly.", "The remaining notes are on the crystal's structure and ground state.", "The crystal's relaxation began in space group Pna2_1 with 20 atoms in the primitive cell, and ended within 0.03 Å of the higher symmetry of space group Pnma."]}, "run_times": {"this_property": ["Our DFT code, r²SCAN DFPT Γ-point phonons, permittivity and Born charges with their ground state (20 atoms, 36 k-points, 384-point k-mesh for the field's response in a reduced basis): 12 min on 16 vCPUs (AMD EPYC).", "Our DFT code, r²SCAN single point with band energies, 2 runs (20 atoms, 24 k-points, bands at 56 k-points): 9 s each on 16 vCPUs (AMD EPYC).", "Our DFT code, r²SCAN single point with band energies, 2 runs (20 atoms, 24 k-points, bands at 4 k-points): 25 to 29 s each on 4 vCPUs (Intel Xeon).", "Together these used 3.4 vCPU-hours."]}}